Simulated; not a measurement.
{"formula": "CuI", "space_group": "P-3m1", "property": "effective masses", "method": {"name": "r²SCAN+rVV10 without spin–orbit coupling or phonons, as the bare bands' conductivity masses, averaged over each edge's carriers at 300 K", "program": "The DFT code and BoltzTraP2 26.3.1", "known_error": "In our tests against HSE06 with spin–orbit coupling, r²SCAN's mean masses were 8% off for the electrons of 12 semiconductors and 13% off for the holes of nine, which were mostly too light."}, "notes": ["A carrier's mass is the harmonic mean over directions.", "The distance to the next band is the least at one k-point, among the states within 0.1 eV of the edge.", "Spin–orbit coupling on its heavy atoms can change the masses markedly.", "Spin–orbit coupling splits a degenerate valence top, and can make the holes' density-of-states mass lighter.", "The remaining notes are on the crystal's structure and ground state.", "r²SCAN binds monovalent Cu in halides too weakly against divalent Cu and the metal, by 0.3 to 0.5 eV for each Cu atom in our tests against measurement. So it makes the real CuCl, CuBr and CuI unstable, and halides with less Cu too stable.", "r²SCAN+rVV10 puts Cu's and Ag's filled d levels too high, so such a compound's gap is typically 1 to 2 eV too narrow, and can close.", "With spin–orbit coupling a gap in r²SCAN+rVV10 is usually too narrow, so it needn't be nearer the real one than the gap without."], "values": {"electron_mass_mₑ": 0.25, "electron_masses_by_direction_mₑ": {"in the ab plane": 0.31, "along c": 0.18}, "electron_density_of_states_mass_mₑ": 0.25, "effective_density_of_conduction_states_at_300_K_per_cm3": 3.1e+18, "conduction_bottom_at": "Γ", "distance_to_the_next_conduction_band_eV": 1.33, "hole_mass_mₑ": 2.2, "hole_masses_by_direction_mₑ": {"in the ab plane": 2.0, "along c": 3.0}, "hole_density_of_states_mass_mₑ": 3.9, "effective_density_of_valence_states_at_300_K_per_cm3": 1.9e+20, "valence_top_at": "Γ", "distance_to_the_next_valence_band_eV": 0.0}, "measured": ["Measured on CuI (F-43m): electron mass 0.3 m_e (from emission band temperature shift, exciton-electron collision emission).", "Measured on CuI (cubic (Td)): electron mass 0.3 m_e (single crystal).", "Measured on CuI (F-43m): electron mass 0.3 m_e (quoted handbook value).", "Measured on CuI (γ, zincblende, F-43m): electron mass 0.3 m_e.", "Measured on CuI (F-43m): electron mass 0.33 m_e (weighted average over directions).", "Measured on CuI (F-43m): hole mass 1.4 m_e (from emission band temperature shift, exciton-electron collision emission).", "Measured on CuI (γ, F-43m): hole mass 1.4 m_e."], "structure": {"cell": {"a": 4.095, "c": 7.211}, "sites": [["Cu", "2d", "1/3", "2/3", 0.0927], ["I", "2d", "1/3", "2/3", 0.7356]], "relaxed_in": "r²SCAN+rVV10", "starting_structure": "a calculated one from the Open Quantum Materials Database"}, "ground_state": {"method": "r²SCAN+rVV10", "program": "dft", "energy_above_hull_meV_per_atom": 13, "magnetic_order": "none"}, "notes_on_the_results": {"notes": ["Two bands meet at the valence top."]}, "run_times": {"this_property": ["r²SCAN+rVV10 single point with band energies, 6 runs (4 atoms, 144 k-points): from 8 s (bands at 69 k-points) to 11 s (bands at 142 k-points) on 4 vCPUs (AMD EPYC), summing to 57 s.", "BoltzTraP2, band interpolation and Boltzmann transport (4 atoms, 6 bands, 497 irreducible k-points): 43 s on 4 vCPUs (AMD EPYC).", "Together these used 6.7 vCPU-minutes."]}}